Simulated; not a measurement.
{"formula": "Sr2PdPt3Al4", "space_group": "P-4m2", "property": "phonon-limited electrical resistivity", "method": {"name": "Harmonic phonons and their coupling to the electrons by linear response in PBEsol, with spin–orbit coupling, and then the Boltzmann equation, whose result our own script scales to the converged plasma energy", "program": "dft", "known_error": "In our tests on 16 heavy metals it gave 0.6 to 1.3 times the measured resistivities, and typically 0.85 times."}, "notes": ["Pd and Pt are ordered here on sites with like surroundings, over which a real sample may mix them at random. The resistivity is the ordered model's. Scattering by disorder is left out, and can far outweigh the phonons', so the disordered alloy's may be many times higher.", "The mesh of phonons stands for a supercell 12 Å wide. The electrons' smearing of 0.4 eV, with which the phonons were calculated, can hide a weak charge-density wave. For the sums over the Fermi surface, the phonons and their coupling were interpolated onto a much denser mesh.", "The resistivity that is given without an axis is the inverse of the conductivity's mean over directions, the mean free path is a mean too, and the plasma energy a root mean square.", "Spin fluctuations are left out, and if they are strong here they would add to the resistivity.", "In our tests on 19 superconductors, which were without spin–orbit coupling, λ in PBEsol missed the value inferred from experiment by a factor of 1.4 on average.", "It's in PBEsol since we don't run r²SCAN's linear response with spin–orbit coupling."], "caution": "Some of these results are doubtful; see the notes after them.", "values": {"resistivity_300K_microohm_cm": 28, "resistivity_by_axis_300K_microohm_cm": {"a": 23, "c": 51}, "resistivity_rise_300K_percent_per_K": 0.36, "resistivity_77K_microohm_cm": 5.5, "resistivity_of_8nm_wire_along_best_of_three_axes_300K_microohm_cm": 36, "current_weighted_mean_free_path_300K_nm": 6.2, "drude_lifetime_300K_fs": 10, "electronic_thermal_conductivity_by_wiedemann_franz_300K_W_per_m_K": 26, "plasma_energy_eV": 4.1, "plasma_energy_by_axis_eV": {"a": 4.6, "c": 3.1}, "root_mean_square_fermi_speed_1e6_m_per_s": 0.51, "states_of_both_spins_at_fermi_level_per_eV_per_atom": 0.5, "electron_phonon_coupling_lambda": 0.42, "transport_electron_phonon_coupling": 0.42, "phonon_energy_below_which_half_of_the_transport_coupling_lies_meV": 9.6, "phonon_energy_below_which_half_of_the_resistivity_at_77K_lies_meV": 7.9}, "structure": {"cell": {"a": 4.425, "c": 10.093}, "sites": [["Sr", "2g", 0, 0.5, 0.2445], ["Pd", "1a", 0, 0, 0], ["Pt", "1b", 0.5, 0.5, 0], ["Pt", "2g", 0, 0.5, 0.6288], ["Al", "1c", 0.5, 0.5, 0.5], ["Al", "1d", 0, 0, 0.5], ["Al", "2g", 0, 0.5, 0.8806]], "relaxed_in": "r²SCAN", "starting_structure": "a calculated one from the Alexandria database"}, "ground_state": {"method": "r²SCAN", "program": "dft", "energy_above_hull_meV_per_atom": 0, "magnetic_order": "none"}, "notes_on_the_results": {"notes": ["The values aren't for the structure given, but for the one to which it relaxes again in PBEsol without spin–orbit coupling, where its volume is 1.8% smaller.", "In μΩ cm, the resistivity is 1207 times the transport coupling, λ_tr, over the square of the plasma energy in eV, times 0.97 for how fully 300 K excites the phonons, and times 1.00 for the rest: the current favours the states that scatter least, and the bands change within kT of the Fermi level. The rise with temperature and the value at 77 K are by Ziman's formula, which at 77 K lay 10 to 80% above the full Boltzmann equation in our tests.", "The wire is a square one along a, the best of three directions at right angles, whose walls scatter every electron diffusely. Wires in other directions may differ: in our two tests on cubic metals, they gave up to 7% more in NiAl, and about twice as much in ReO₃.", "The mean free path isn't scaled to the converged plasma energy, and its convergence with the mesh for the Fermi surface wasn't checked. With an eighth of the points on the mesh for the Fermi surface, the resistivity comes out 1% higher, and the wire's differs by 1%. The full mesh's density of states is within 3% of the converged one. The phonons' own mesh wasn't refined. At q = (0, 0, 0.5), q = (0.5, 0, 0.5) and q = (0.5, 0.5, 0.5) in the reciprocal axes of the cell that is given, where a distortion would double the primitive cell, the phonons are merely interpolated, so an instability there could be missed."]}, "run_times": {"this_property": ["PBEsol single point, 2 runs (10 atoms): 8 s (75 k-points) and 28 s (486 k-points) on 4 vCPUs (Intel Xeon).", "PBEsol relaxation (10 atoms, 196 k-points, 6 steps): 31 s on 4 vCPUs (Intel Xeon).", "PBEsol+SOC DFPT electron–phonon coupling with its ground state, Boltzmann resistivity and Eliashberg equations (10 atoms, 216 k-points, 8-point q-mesh, 4,096-point fine k- and q-mesh): 2.9 h on 60 vCPUs (Intel Xeon).", "Together these used 171 vCPU-hours."]}}